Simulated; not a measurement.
{"formula": "La8Bi5Te", "space_group": "I-4", "property": "magnetic ground state among collinear orders", "method": {"name": "r²SCAN+rVV10", "program": "dft", "known_error": "On metals with no moment on V to Ni or in an f shell in our tests, it told rightly whether a magnet has a net moment or is an antiferromagnet in 4 of 7, gave moments to 7 of 18 that have no magnetic order, and made weak magnets' moments several times too large. Its competing phases and elements may have used any of our builds. Put on one zero, their energies agreed within 0.13 meV per atom in nine of ten, but about one magnetic run in fifty ended in another state."}, "notes": ["The moments are spins alone, and a site's is that within a sphere whose radius is about 0.4 of its atom's shortest bond.", "A label such as La1 counts that element's sites, in the structure's order.", "The values with spin–orbit coupling rest on a further run, with no atom moved and the spins started along c. All the others leave it out."], "caution": "Some of these results are doubtful; see the notes after them.", "structure": {"cell": {"a": 9.791, "c": 9.824}, "sites": [["La", "8g", 0.0703, 0.321, 0.9458], ["La", "8g", 0.073, 0.1828, 0.3022], ["Bi", "2a", 0, 0, 0], ["Bi", "8g", 0.1231, 0.2478, 0.6251], ["Te", "2c", 0, 0.5, 0.25]], "relaxed_in": "r²SCAN+rVV10", "starting_structure": "a calculated one from the Alexandria database"}, "values": {"magnetic_order": "ferromagnetic", "kind_of_order_is_decided_in_this_method": false, "net_moment_μB_per_formula_unit": 3.6, "magnetisation_T": 0.089, "site_moments_μB": {"La1": 0.21, "La2": 0.17}, "spin_polarisation_at_fermi_level_percent": -28, "with_spin_orbit": {"sizes_of_spin_moments_μB": {"La": 0.21}, "net_spin_moment_μB_per_formula_unit": 3.95}, "without_it_on_the_same_k_points": {"sizes_of_spin_moments_μB": {"La": 0.21}, "net_spin_moment_μB_per_formula_unit": 3.98}, "list_of_orders": [{"order": "parallel spins", "energy_meV_per_magnetic_atom": 0}, {"order": "no moments", "energy_meV_per_magnetic_atom": 3.9}]}, "ground_state": {"method": "r²SCAN+rVV10", "program": "dft", "energy_above_hull_meV_per_atom": 44}, "notes_on_the_results": {"notes": ["By their coarse meshes of k-points, the list's energies can be several meV off.", "The polarisation is averaged over about 0.1 eV, and is negative since it favours the minority spin.", "The magnetic order is undecided, since the lowest states are too close to rank with confidence. One of them has no moments, and the values are for another. The pairs that Te bridges at over 140° are La–Te–La at 6.37 Å (162°). DFT often gives a metal weak moments that the real one lacks, so this one's may not be real.", "This is the lowest state found from 43 collinear starts. The list's distances and energies, per La, are from rougher runs with fewer k-points, on the structure relaxed from parallel spins. With the full k-points, and relaxed only where that promised a gain, the best other state lies 4.0 meV per La higher."]}}